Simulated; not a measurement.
{"formula": "RbNaTiF6", "space_group": "P312", "property": "Bader charges", "method": {"name": "r²SCAN, with Bader's analysis of the density", "program": "our DFT code", "known_error": "In our tests on over 100 crystals, our DFT code's and VASP's mean charges of an element differed by 0.01 e in the median, and by about 0.3 e at most, in perchlorates, where our DFT code's match a calculation with all the electrons."}, "notes": ["A Bader charge is not an oxidation state: in a salt it's usually smaller, and in an alloy it also counts how the atoms share the space.", "Our own script averages the atoms' charges, and gives any maximum of the density on a bond between two like atoms of a non-metal or metalloid to those atoms.", "The remaining notes are on the crystal's structure and ground state.", "The gap of a halide in r²SCAN is typically 25 to 35% too narrow, by our tests."], "values": {"mean_charges_e": {"Rb": 0.94, "Na": 0.91, "Ti": 2.54, "F": -0.73}, "mean_basin_volumes_Å3": {"Rb": 27.6, "Na": 8.2, "Ti": 6.5, "F": 17.3}}, "structure": {"cell": {"a": 5.662, "c": 5.769}, "sites": [["Rb", "1a", 0, 0, 0], ["Na", "1d", "1/3", "2/3", 0.5], ["Ti", "1f", "2/3", "1/3", 0.5], ["F", "6l", 0.4051, 0.0521, 0.6858]], "relaxed_in": "r²SCAN", "starting_structure": "a calculated one from the Alexandria database"}, "ground_state": {"method": "r²SCAN", "program": "our DFT code", "energy_above_hull_meV_per_atom": 21, "magnetic_order": "none"}, "notes_on_the_results": {"notes": ["The basins leave out 9% of the cell, where the density is under 0.001 electrons per bohr³."]}, "run_times": {"this_property": ["Our DFT code, r²SCAN single point with Bader charges (9 atoms, 7×7×7 k-mesh): 12 s on 4 vCPUs (Intel Xeon)."]}}